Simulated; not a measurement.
{"property": "capture of carriers at a defect's level", "host": "wurtzite AlN", "formula": "AlN", "space_group": "P6_3mc", "defect": "Ge on a site of Al next to Li on a site of Al", "symbol": "Ge_Al–Li_Al", "level": "(+1/0)", "series": ["Capture at the levels of Ge_Al–Li_Al in wurtzite AlN", "Capture at the (+1/0) level of Ge_Al in wurtzite AlN, alone and with a neighbouring defect", "Capture at the (+1/0) level of Li_Al in wurtzite AlN, alone and with a neighbouring defect"], "method": "Every value is calculated by DFT, and not measured, in our plane-wave PAW DFT code. Each is under its method's name: the screened hybrid HSE06; DD-r²SCAN, which is r²SCAN with a share of 1/ε∞ = 0.236 of unscreened exact exchange; the middle-range hybrid HISS; or plain r²SCAN, whose gap is too narrow. The cell has 160 sites, on r²SCAN's lattice, with one mean-value k-point and smooth cutoffs centred on 480 eV (HSE06 and HISS) and 510 eV (DD-r²SCAN and r²SCAN). Each charge's start came from a search of many sites, shapes and spins in r²SCAN and HSE06, on an earlier build. HSE06 relaxed those starts. To find two states that a downhill path joins, one charge's structure is then given the other charge and relaxed. Each method relaxed both states at those spins, and followed each along the line through the minima, with closed shells kept unpolarised. Lower electronic states were searched for at both minima's structures, and not at the other points. The points take a looser SCF tolerance than the default, which moved a test's energy by under 0.2 meV. Where the carrier leaves its orbital on the defect, the difference of the two curves is extended as a straight line. Levels have Kumagai and Oba's correction (Phys. Rev. B 89, 195205), and count from that method's own band edges. The ions beyond the cell are added, as a second vibration that a point charge displaces, to the relaxation energies, Huang–Rhys factors, light, barriers and cross-sections. Cross-sections follow Alkauskas, Yan and Van de Walle (Phys. Rev. B 90, 075202), on each method's anharmonic curves. All take HSE06's electron–phonon coupling with the bands within 26 meV of the edge, uncorrected for the cell's charge, and a point charge's Sommerfeld factor at HSE06's harmonic mean mass. That analysis is by our own code. There is no spin–orbit coupling, dispersion term, vibrational entropy or narrowing of the gap by vibrations.", "lab_check": {"result": "This kind missed most of the marks that were set before it was compared with measurements. Only its levels passed. The figures are HSE06's, mostly for Si, Ge and GaN, and no gate oxide or silicon nitride was checked.", "levels": "Passed in HSE06 and DD-r²SCAN, and missed in the other two. 55 of 57 were found, and missed by 0.13 eV on average (10% of the gap), and by up to 0.67. DD-r²SCAN's missed by 0.13, HISS's by 0.18 and r²SCAN's by 0.28. Differences within a host missed by 0.14 eV, which is 90% of their mean size, though those over 0.2 eV had the right sign in 93% of pairs. The only three in oxides (Ga₂O₃ and ZnO) were all about 0.4 eV too shallow (34 to 71% of their depth). HSE06's gaps of GaN and AlN are 8% too narrow, and the other hybrids' 5 to 16% too wide. Oxides' gaps may be further off.", "relaxation_energies": "Missed. 20 were too large by 0.17 eV on average (53% of the measured mean), as an offset and not a factor, and the other hybrids' were larger still. In GaN about 0.07 eV of that comes from how the measured ones are defined. Changes within a host were good to 28%, and those over 0.1 eV had the right sign in 96% of pairs. Ten phonon energies were 37% too low, largely as they leave out the ions beyond the cell.", "light": "Missed. All 16 energies were too low, by 0.45 eV on average (17%; DD-r²SCAN's missed by 12% and HISS's by 11%) and by up to 1.3 in ZnO, though changes over 0.2 eV within a host all had the right sign. Ten widths in GaN were within 11% on average, but their order was unreliable.", "cross_sections": "Missed badly. 30 of 44 got a value. The 16 that release under three times their relaxation energy were off by a median factor of 10, and by up to 10⁵. The other 14 were off by a median factor of about 6,000, and by up to 10¹⁰ or more, nearly all too low, as were all 7 at attractive centres.", "barriers": "Missed. The cross-sections' own had a value for only 11, which missed by 0.02 eV on average, or as much as their size. Of the 16 classical barriers on the curves, 8 were under 0.1 eV, and the rest were 0.12 to 2.3 eV. So a high barrier or a small cross-section here doesn't show that the real capture is slow."}, "known_error": "A random sample, of 69 levels of 25 defects, was repeated in HSE06 in a cell about twice as large, at one k-point. In gaps over 2 eV the levels moved by 0.3% of the gap on average, the relaxation energies by 1.5% of their mean and the barriers by 5% of theirs. In narrower gaps those were 1.3%, 7% and 27%, the last mostly in a few cases. Cross-sections typically moved under twofold, but at worst by over 10⁵ (in Ge). By the later, fuller set of those repeats, about one in nine distances between the minima, and one in seven Huang–Rhys factors, moved by 10% or more. Searching 26 crossings in all coordinates changed their barriers by about 20% of their mean, and lowered 5 by over 0.1 eV. In a small cell, VASP's HSE06 repeated 172 sums of the two relaxation energies to 0.3% of their mean in the wider gaps, and to 0.5% in the narrower. In one more it ended in another electronic state, and was 55% higher. A barrier that rests on an extended curve is rough. Searching 61 defects again, with three times the random moves, found a lower state at 7 of their 183 stable charges (4%).", "definitions": "Q is the mass-weighted distance along the straight line from the higher charge's minimum (x = 0) to the lower's (x = 1). A charge's relaxation energy is its energy at the other's structure above its own minimum. Its phonon energy is from the cell's curvature along Q about that minimum, and its Huang–Rhys factor counts the phonons in its relaxation. A barrier on the curves is the least classical energy at which the two states meet, with the carrier at its band's edge. Tunnelling or a crossing off the line can make a real activation energy far lower, and a repulsive centre's field adds to it. Marcus's is (released − λ)²/4λ, for the mean relaxation energy λ, where the two are within twofold. A capture is inverted if it releases more than the final charge's relaxation energy. Light's energies are vertical ones, between the level and that band's edge. They're given where they lie in the gap and both charges keep the carrier on the defect, and don't show that it glows. A width is at half height, for a Gaussian. It takes one vibration along the line for all those in the cell, and so is narrower than they would give wherever soft and stiff ones both take part. A cross-section is for direct capture by many phonons alone, into one final structure, and is the coefficient over √(3kT/m), with the density-of-states mass. It leaves out capture through excited or hydrogen-like states, other vibrations, Auger capture and light, so a real one can be far larger. The carrier is taken to be in its band, though many oxides trap holes by themselves. A host's atom between the sites, with an empty site beside it, has sometimes just swung aside by about 1 Å, with its bonds whole. A small v is a vacancy.", "notes_with_values_in_HSE06_unless_they_name_another_method": ["Some of these results are doubtful; see the notes after them."], "band_gap_eV": {"HSE06": 5.59, "DD-r²SCAN": 6.65, "HISS": 6.62, "r²SCAN": 4.91}, "level_above_valence_band_eV": {"HSE06": 0.66, "DD-r²SCAN": 1.21, "HISS": 1.15, "r²SCAN": 0.2}, "distance_between_the_minima_u½Å": {"HSE06": 1.25, "DD-r²SCAN": 1.28, "HISS": 1.31, "r²SCAN": 1.05}, "longest_move_of_an_atom_Å": {"HSE06": 0.14, "DD-r²SCAN": 0.14, "HISS": 0.14, "r²SCAN": 0.11}, "part_of_each_relaxation_energy_from_ions_beyond_the_cell_eV": 0.2, "states": [{"charge": 1, "net_spin_μB": 2, "structure_in_HSE06": "One Ge lies on a 4-fold site of Al, with 4 N at 1.82 to 1.89 Å. One Li lies on a 4-fold site of Al, with 4 N at 1.90 to 2.30 Å. Those two atoms are 3.03 Å apart.", "relaxation_energy_eV": {"HSE06": 0.7, "DD-r²SCAN": 0.86, "HISS": 0.95, "r²SCAN": 0.47}, "phonon_energy_meV": {"HSE06": 55, "DD-r²SCAN": 58, "HISS": 60, "r²SCAN": 50}, "Huang_Rhys_factor": {"HSE06": 11.0, "DD-r²SCAN": 13.0, "HISS": 14.0, "r²SCAN": 7.1}}, {"charge": 0, "net_spin_μB": 1, "structure_in_HSE06": "One Ge lies on a 4-fold site of Al, with 4 N at 1.80 to 1.89 Å. One Li lies on a 4-fold site of Al, with 4 N at 1.94 to 2.37 Å. Those two atoms are 3.13 Å apart.", "relaxation_energy_eV": {"HSE06": 0.73, "DD-r²SCAN": 0.88, "HISS": 0.98, "r²SCAN": 0.51}, "phonon_energy_meV": {"HSE06": 61, "DD-r²SCAN": 64, "HISS": 65, "r²SCAN": 56}, "Huang_Rhys_factor": {"HSE06": 10.0, "DD-r²SCAN": 13.0, "HISS": 14.0, "r²SCAN": 7.3}}], "electron_capture": {"reaction": "Ge_Al–Li_Al(+1) + e⁻ → Ge_Al–Li_Al(0)", "centre": "attractive", "energy_released_eV": {"HSE06": 4.93, "DD-r²SCAN": 5.44, "HISS": 5.47, "r²SCAN": 4.71}, "barrier_rests_on_an_extended_curve_in": "DD-r²SCAN, HISS and r²SCAN", "barrier_on_the_curves_eV": {"HSE06": "not found, as the level stops moving", "DD-r²SCAN": "over 2.5", "HISS": "over 2.5", "r²SCAN": "over 2.5"}, "Marcus's_barrier_eV": {"HSE06": "over 2.5", "DD-r²SCAN": "over 2.5", "HISS": "over 2.5", "r²SCAN": "over 2.5"}, "emitted_light_eV": {"HSE06": 4.2, "DD-r²SCAN": 4.55, "HISS": 4.49, "r²SCAN": 4.2}, "its_width_at_0_K_eV": {"HSE06": 0.45, "DD-r²SCAN": 0.51, "HISS": 0.6, "r²SCAN": 0.42}, "absorbed_light_that_frees_the_carrier_eV": {"DD-r²SCAN": 6.3, "HISS": 6.42}, "doubts_on_the_cross_section": "An attractive centre often captures much faster through its hydrogen-like states.", "direct_multiphonon_cross_section_at_300_K_cm²": {"DD-r²SCAN": "under 1e-24", "HISS": "under 1e-24", "r²SCAN": "under 1e-24"}, "in_HSE06": {"coupling_eV_per_u½Å": 0.0064, "coupling_taken_at": "Ge_Al–Li_Al(+1)", "Sommerfeld_factor_at_300_K": 11.0}}, "hole_capture": {"reaction": "Ge_Al–Li_Al(0) + h⁺ → Ge_Al–Li_Al(+1)", "centre": "neutral", "energy_released_eV": {"HSE06": 0.66, "DD-r²SCAN": 1.21, "HISS": 1.15, "r²SCAN": 0.2}, "barrier_rests_on_an_extended_curve_in": "HSE06, DD-r²SCAN and HISS", "barrier_on_the_curves_eV": {"HSE06": 0.0, "DD-r²SCAN": 0.05, "HISS": 0.01, "r²SCAN": 0.05}, "Marcus's_barrier_eV": {"HSE06": 0.0, "DD-r²SCAN": 0.03, "HISS": 0.01, "r²SCAN": 0.04}, "emitted_light_eV": {"DD-r²SCAN": 0.35, "HISS": 0.2}, "absorbed_light_that_frees_the_carrier_eV": {"HSE06": 1.39, "DD-r²SCAN": 2.09, "HISS": 2.13, "r²SCAN": 0.71}, "direct_multiphonon_cross_section_at_300_K_cm²": {"HSE06": 1e-15, "DD-r²SCAN": 5e-16, "HISS": 8.5e-16, "r²SCAN": 2.5e-16}, "its_range_among_the_hybrids_in_decades": 0.3, "in_HSE06": {"coupling_eV_per_u½Å": 0.015, "coupling_taken_at": "Ge_Al–Li_Al(+1)", "Sommerfeld_factor_at_300_K": 1.0, "coefficient_at_300_K_cm³_per_s": 9.4e-09, "cross_section_cm²": {"150 K": 1.5e-15, "450 K": 7.5e-16}, "its_activation_energy_near_300_K_eV": -0.02}}, "agreement_between_methods": {"the_level_lies": {"in the gap's lower half": "HSE06, DD-r²SCAN, HISS and r²SCAN"}, "the_lower_barrier_on_the_curves_is": {"the hole's": "DD-r²SCAN, HISS and r²SCAN"}, "the_electron's_capture_is": {"inverted": "HSE06, DD-r²SCAN, HISS and r²SCAN"}, "the_hole's_capture_is": {"not inverted": "HSE06 and r²SCAN", "inverted": "DD-r²SCAN and HISS"}, "range_of_λ_among_the_hybrids_as_percent_of_its_mean": 29}, "atoms_in_HSE06": {"orbital_that_takes_the_carrier": "By Löwdin's projections at x = 0.5 and one k-point, which can make like atoms differ, it has 58% on N6 (mostly p) and 8% on N5 (mostly p), and 4% on the half of the atoms that is furthest from the defect.", "bonds_and_near_distances_that_change_most_Å_from_+1_to_0": ["N6–Li1 2.171 → 1.937", "Al2–N6 1.894 → 1.820", "Al1–N6 1.919 → 1.849", "Al3–N6 1.893 → 1.824", "N7–Li1 2.299 → 2.367", "N1–Li1 1.921 → 1.980"], "columns": "atom | place at x = 0, in Å from the defect's middle | move to x = 1, in Å | moments at x = 0 and 1, in μB | Bader charges likewise", "nearest_atoms": ["Ge1 | -0.78 -1.30 0.08 | 0.00 0.00 0.00 | 0.00 0.00 | 2.13 2.12", "Li1 | 0.78 1.30 -0.08 | 0.02 0.09 -0.05 | 0.04 0.01 | 0.87 0.87", "N1 | -0.87 0.41 -0.51 | 0.00 -0.01 0.00 | 0.03 0.02 | -2.13 -2.13", "N2 | 0.76 -2.20 -0.49 | 0.00 -0.01 0.00 | 0.00 0.00 | -2.21 -2.22", "N3 | -2.31 -2.22 -0.49 | 0.00 0.00 0.00 | 0.00 0.00 | -2.22 -2.23", "N4 | -0.77 -1.32 1.97 | 0.00 0.00 0.00 | 0.00 0.00 | -2.23 -2.24", "N5 | 2.43 0.45 -0.50 | 0.01 -0.03 -0.01 | 0.07 0.03 | -2.40 -2.42", "N6 | 0.79 3.41 -0.58 | -0.01 -0.12 0.07 | 0.68 0.03 | -1.80 -2.42", "N7 | 0.79 1.38 2.21 | 0.00 0.00 0.02 | 0.65 0.65 | -1.84 -1.84", "Al1 | 0.79 3.18 -2.48 | 0.00 0.00 0.13 | 0.03 0.00 | 2.48 2.48", "Al2 | -0.83 4.10 0.12 | 0.08 -0.03 -0.03 | 0.03 0.00 | 2.48 2.48", "Al3 | 2.41 4.10 0.12 | -0.09 -0.03 -0.03 | 0.03 0.00 | 2.48 2.48"]}, "curves_in_HSE06": {"columns": "x | Q in u½Å | the cell's energy in eV above its own minimum, of Ge_Al–Li_Al(+1) | of Ge_Al–Li_Al(0). Brackets mark a point that the curve leaves out, as one charge's electrons are changing their state there or before it, and a dash one that wasn't obtained.", "points": ["-2.19 | -2.74 | 2.582 | –", "-1.58 | -1.98 | 1.390 | –", "-1.03 | -1.28 | 0.595 | (1.397)", "-0.50 | -0.62 | 0.140 | 0.873", "0.00 | 0.00 | 0.000 | 0.531", "0.25 | 0.31 | 0.036 | 0.337", "0.50 | 0.63 | 0.141 | 0.161", "0.75 | 0.94 | 0.309 | 0.042", "1.00 | 1.25 | (0.502) | 0.000", "1.46 | 1.83 | (0.777) | 0.156", "1.90 | 2.37 | – | 0.617", "2.33 | 2.91 | – | 1.420", "2.76 | 3.45 | – | 2.625"]}, "host_crystal": {"primitive_cell_Å": ["3.1071 0.0000 0.0000", "-1.5536 2.6908 0.0000", "0.0000 0.0000 4.9789"], "supercell_matrix": [[-4, 0, 0], [1, -2, 2], [2, 5, 0]], "nearest_image_Å": 12.4, "means_over_directions_in_r²SCAN": {"optical_permittivity": 4.24, "static_permittivity": 8.23, "mean_longitudinal_optical_phonon_meV": 113}, "masses_of_one_band_and_valley_in_HSE06": {"electron": {"density_of_states": 0.3, "harmonic_mean": 0.3}, "hole": {"density_of_states": 1.6, "harmonic_mean": 0.64}}}, "notes_on_the_results": {"notes_with_values_in_HSE06_unless_they_name_another_method": ["In the search for starts Ge_Al–Li_Al(+1) had another spin within 0.1 eV, so its spin is undecided.", "In HSE06 the level stops moving along the line before it reaches the conduction band. An excited state, which an extended curve may follow, or other motions could still take it there, so this doesn't show that electrons are captured slowly.", "In HSE06 the carrier moves to other atoms on the way to the conduction band, and the curves follow it. Its first orbital might still reach the band.", "In HSE06 the carrier changes its orbital on the defect between the minima. The curves keep to one orbital, so barriers beyond that change are less sure.", "In r²SCAN the carrier moves to other atoms on the way to the conduction band, and the curves follow it. Its first orbital might give a lower barrier."]}, "run_times": ["HSE06 relaxation and search for lower electronic states in our DFT code, 3 runs (160 atoms): 19 to 25 s each on one H100.", "HSE06 in our DFT code: both charges' relaxations, the points of both curves, and the searches for lower electronic states (160 atoms): 145 s on one H100.", "HSE06 relaxation of the perfect supercell, and band edges in the primitive cell, in our DFT code (160 atoms): 16 s on one H200.", "HSE06 electron–phonon couplings with the band edges in our DFT code (160 atoms): 101 s on one H100.", "DD-r²SCAN in our DFT code: both charges' relaxations, the points of both curves, and the searches for lower electronic states (160 atoms): 178 s on one H100.", "DD-r²SCAN relaxation of the perfect supercell, and band edges in the primitive cell, in our DFT code (160 atoms): 17 s on one H200.", "HISS in our DFT code: both charges' relaxations, the points of both curves, and the searches for lower electronic states (160 atoms): 210 s on one H100.", "HISS relaxation of the perfect supercell, and band edges in the primitive cell, in our DFT code (160 atoms): 34 s on one H200.", "r²SCAN in our DFT code: both charges' relaxations, the points of both curves, and the searches for lower electronic states (160 atoms): 568 s on 32 vCPUs (Intel Xeon 6975P-C).", "r²SCAN relaxation of the perfect supercell, and band edges in the primitive cell, in our DFT code (160 atoms): 12 s on one H200."]}